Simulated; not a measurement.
{"formula": "CrBAsO", "space_group": "Pmc2_1", "property": "plasma frequency and Fermi velocity", "method": {"name": "r²SCAN", "program": "The DFT code and BoltzTraP2 26.3.1", "known_error": "In our tests on 28 metals, its plasma frequencies missed the measured ones by 13% in the median and were mostly too high, most of all in the magnets Fe and FeSn, at 1.7 and 2.6 times the measured."}, "notes": ["BoltzTraP2 interpolated the bands from 3216 irreducible k-points. The sums over the Fermi surface are at 300 K, without spin–orbit coupling. The plasma frequency is Drude's, unscreened. All electrons are taken to have one mean free path λ, which isn't calculated. Correlations that make electrons heavier are left out.", "These are the figures of the magnetic order that is given, and can change much with that order.", "The remaining notes are on the crystal's structure and ground state.", "r²SCAN can give a metal moments that are too large, or that the real one lacks, and can choose the wrong order."], "caution": "Some of these results are doubtful; see the notes after them.", "structure": {"cell": {"a": 2.586, "b": 6.524, "c": 5.717}, "sites": [["Cr", "2a", 0, 0.068, 0], ["B", "2b", 0.5, 0.3359, 0.4033], ["As", "2b", 0.5, 0.3598, 0.7726], ["O", "2a", 0, 0.2268, 0.3341]], "relaxed_in": "r²SCAN", "starting_structure": "a calculated one from the Open Quantum Materials Database"}, "values": {"plasma_frequency_eV": 2.4, "rms_fermi_velocity_1e5_m_per_s": 4.33, "resistivity_times_mean_free_path_1e-16_ohm_m2": 44.1, "lowest_plasma_frequency_eV": 0.85, "highest_plasma_frequency_eV": 3.96, "resistivity_times_mean_free_path_along_best_axis_1e-16_ohm_m2": 18.4, "resistivity_times_mean_free_path_along_worst_axis_1e-16_ohm_m2": 165}, "ground_state": {"method": "r²SCAN", "program": "dft", "energy_above_hull_meV_per_atom": 591, "magnetic_order": "antiferromagnetic"}, "notes_on_the_results": {"notes": ["The plasma frequency is 3.96 eV along a, 0.92 along b and 0.85 along c, with a root mean square of 2.40. On their own k-mesh, these sums have 0.14 states per eV and atom at the Fermi level.", "The resistivity times λ is 18.4 × 10⁻¹⁶ Ω m² along a, 133 along b and 165 along c, with a harmonic mean of 44.1.", "Its free electrons move almost only along one direction. Such a metal often opens a gap by a Peierls distortion, which needs a larger cell or less symmetry than the relaxation allows.", "The remaining notes are on the crystal's structure and ground state.", "Another structure of this formula, one from OQMD in space group Pmc2_1 too but with its atoms arranged differently, lies 97 meV per atom below the crystal.", "The ground state's bands, in r²SCAN, touch or overlap only slightly, and that functional can close a real gap."]}, "run_times": {"this_property": ["r²SCAN single point with band energies, 13 runs (16 atoms, 480 k-points, spin-polarised): from 30 s (bands at 80 k-points) to 2.8 min (bands at 642 k-points) on 16 vCPUs (AMD EPYC), summing to 17 min.", "BoltzTraP2, band interpolation and Boltzmann transport, 4 runs (16 atoms, 10 bands): from 6 s (80 irreducible k-points) to 13 s (1,283 irreducible k-points) on 4 vCPUs (AMD EPYC), summing to 33 s.", "BoltzTraP2, band interpolation and Boltzmann transport (16 atoms, 10 bands, 3,216 irreducible k-points): 38 s on 32 vCPUs (AMD EPYC).", "Together these used 4.9 vCPU-hours."]}}